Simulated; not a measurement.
{"formula": "LaRh3Pd2", "space_group": "P6/mmm", "property": "orbital make-up of the electronic states", "method": {"name": "r²SCAN, with Löwdin's projections of the states", "program": "our DFT code", "known_error": "In our tests on 61 crystals, our DFT code and VASP agreed within 0.05 eV on a centre and 1 point on a share nine times in ten, but another choice of orbitals often changes a share by 10 to 60% of itself, and typically moves a centre by 0.1 eV, or by 0.3 for an early metal's d and 0.7 for a metal's p."}, "notes": ["Our DFT code projects the states on free atoms' orbitals, made orthogonal by Löwdin's method, and our own script averages over energy, so counts and shares are approximate.", "A shell's centre is the mean energy of the middle 80% of its filled states, over all its element's atoms, and its marks are the means around their 10% and 90% points. Its count includes its share of the bonds, so a formally empty shell has one too.", "Energies are from the Fermi level, and states are counted down to −12 eV, or −17 for La 5d. A shell may have gaps between its marks, so its centre is a mean and needn't be a level. Weight in a distant band can pull a mark far out, and the centre too.", "Densities of states are of both spins, and are converged to about 5%, except beside narrow peaks and in dips. Those at the Fermi level are averaged over about 0.1 eV, so beside a steep edge they take in its tail.", "The rest of the states lies in shells that aren't named, such as most elements' outer s, or in no orbital, as between the atoms. Most metals' empty p shells aren't projected on, so their neighbours' counts and shares take in part of that weight.", "The d shell of La is wide enough to take in part of the neighbours' states, so its weight in the filled states and at the Fermi level can be too high.", "The f shell of La is empty in the free atom, so its count is mixed in from other states, and its weight in the filled states and at the Fermi level depends much on the projection."], "caution": "The crystal's structure or ground state is in some doubt; see the notes after the results.", "values": {"filled_shells": {"La 5d": {"electrons_per_atom": 2.0, "centre_eV": -2.54, "lower_mark_eV": -4.7, "upper_mark_eV": -0.7}, "La 4f": {"electrons_per_atom": 0.2, "centre_eV": -1.94, "lower_mark_eV": -4.2, "upper_mark_eV": -0.4}, "Rh 4d": {"electrons_per_atom": 8.2, "centre_eV": -2.26, "lower_mark_eV": -4.6, "upper_mark_eV": -0.5}, "Pd 4d": {"electrons_per_atom": 9.2, "centre_eV": -3.17, "lower_mark_eV": -4.7, "upper_mark_eV": -1.1}}, "states_at_the_fermi_level_per_eV_per_atom": 0.79, "mean_states_per_eV_per_atom_in_ranges_from_the_fermi_level": {"−1.5 to 0 eV": 1.54, "−0.3 to 0 eV": 0.95, "0 to 0.3 eV": 0.74, "0 to 1.5 eV": 0.61}, "shares_at_the_fermi_level_percent": {"Rh 4d": 68, "Pd 4d": 17, "La 5d": 5, "La 4f": 1, "the rest": 10}, "states_at_the_fermi_level_per_eV_per_atom_of_its_element": {"La 5d": 0.22, "La 4f": 0.044, "Rh 4d": 1.08, "Pd 4d": 0.4}}, "structure": {"cell": {"a": 5.3, "c": 4.362}, "sites": [["La", "1a", 0, 0, 0], ["Rh", "3g", 0.5, 0, 0.5], ["Pd", "2c", "1/3", "2/3", 0]], "relaxed_in": "r²SCAN", "starting_structure": "a calculated one from the Alexandria database"}, "ground_state": {"method": "r²SCAN", "program": "our DFT code", "energy_above_hull_meV_per_atom": 62, "magnetic_order": "antiferromagnetic", "kind_of_order_is_decided_in_this_method": false}, "notes_on_the_results": {"notes": ["Within 1.5 eV of the Fermi level the density of states, per eV and atom and averaged over about 0.1 eV, is highest (2.22) at −1.45 eV. Within 1.5 eV of the Fermi level it is lowest (0.42) at +1.15 eV.", "The remaining notes are on the crystal's structure and ground state.", "The magnetic order is undecided, since the lowest states are too close to rank with confidence. Only some starts reach its moments, and DFT often gives such a metal moments that the real one lacks, so this one's may not be real."]}, "run_times": {"this_property": ["Our DFT code, r²SCAN single point with density of states, 2 runs (12 atoms, 1,568-point k-mesh for the density of states, spin-polarised): 33 s (256 k-points) and 50 s (864 k-points) on 16 vCPUs (AMD EPYC)."]}}